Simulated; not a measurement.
{"film": "amorphous WO₃", "guest": "Co", "charge": "+2", "method": "Plane-wave PAW DFT in our DFT code, at Γ, in fixed periodic cells with one added atom of the guest. Many starts were proposed by a learned potential, and r²SCAN found every structure here, with a cutoff of 330 eV, coarse grids and a held total spin. Energies are single points at those structures, with a free spin and the program's search for lower electronic states, in r²SCAN, r²SCAN+rVV10 and PBEsol at 570 eV, and in HSE06 and DD-PBE0 at 510 eV. (The cutoffs are smooth, and the program's warnings quote their upper ends, 10% higher.) Another method may prefer another site, spin or path than r²SCAN's. DD-PBE0 is PBE0 with 1/ε∞ of exact exchange, here 0.29. A full shell with a wide gap was tested for a magnetic state only in r²SCAN. There is no spin–orbit coupling, and no thermal or zero-point term. A cell's highest filled and lowest empty Kohn–Sham levels are given where they lie at the guest, shifted for its images, which can put them outside the gap.", "cells": "The film is modelled by 6 periodic cells, with no surface, which were chosen from 7 for a low energy and a wide gap. First the learned potential PET-MAD-S 1.6 quenched them from the melt at a median rate of about 70 K/ps, with springs to keep hot anions from pairing. r²SCAN, in an earlier build of our DFT code, then aged each by keeping whichever of over 100 local disturbances lowered it, and r²SCAN+rVV10 relaxed it to zero stress. The cells that are wide enough to use are open ones, with large voids and many terminal O. This record uses 2 of them.", "check_against_measurements": "This film and charge haven't been checked. In the method's main check, which it missed, singly charged ions' barriers in SiO₂ and As₂Se₃ were about a quarter too low. Six looser comparisons were from 56% too low to 31% too high, and four disputed or doubtful measurements were missed by factors of 2 to 9.", "known_errors": "Cells' barriers scatter by a median 21% of their mean. A missed chain leaves a barrier too high, and a missed site too low. Searched twice as hard from another seed, 11 barriers under 2.8 eV moved by a mean of 7% (37% at worst). Higher ones are usually too high: 11 moved by a mean of 12% (39% at worst), mostly downwards. The RPA, at r²SCAN's structures, differed from 113 full shells' barriers by a mean of 4%, and VASP's r²SCAN from 14 barriers by 1%. In cells four times as large, 9 barriers at charge +1 moved by a mean of 1.4%, and 3 other saddles weren't found again. Real films have rarer and deeper traps, and other defects, than a few small cells do.", "film_alone": {"atoms_in_a_cell": {"O": 81, "W": 27}, "density_g_per_cm3": 5.0, "gap_at_Γ_eV": {"r²SCAN": 2.71, "r²SCAN+rVV10": 2.71, "PBEsol": 2.35, "HSE06": 3.7, "DD-PBE0": 4.81}}, "definitions": "A cell's barrier is the highest top on the lowest chain of hops found that takes the guest from its lowest site to a site at least 10 Å away, and counts from the lowest site. The search, in r²SCAN, pulled the guest from the low sites in many directions, ran elastic bands between some of them, converged the saddles that mattered, and relaxed to both sides of each. The other methods were run only at the first site and r²SCAN's one or two highest tops, so they can miss their own highest. It's that atom's own barrier, with no field and no other defect. The charge is the whole cell's, and the barrier has no correction for its images. The film's strain energy is that of its atoms as they stand, with the guest taken away, over the untouched film. Its lasting change compares the last site with the first, each emptied and relaxed. Two of the film's atoms count as bonded up to 0.33 Å over their covalent radii's sum, unless both are Si, Ge, B or P and they share two or more N, O or C neighbours. A bond is listed as broken or made only if their distance also changes by over 0.5 Å, and a metal's contacts with metals, Si or Ge aren't listed.", "this_charge's_mean_energy_over_the_stablest_at_mid-gap_eV": {"r²SCAN": 0.0, "HSE06": 0.0}, "methods_spread_percent_of_r²SCAN's": 3, "methods_agree_on_the_cells'_order": true, "by_cell": {"cell 1": {"search": "451 pulls and 10 bands met 217 sites and 36 converged saddles, in 20,688 force calls, of which the last 4,051 gained little or nothing. It had gone on from a lower site that was found after it first ended.", "r²SCAN": {"lowest_site": {"film's_bonds_changed": {"broken": {"W–O": 17}, "made": {"W–O": 18}}, "neighbours_Å": "O 1.85, O 1.89, O 1.93, O 1.94", "guest's_Bader_charge_e": 1.49, "cell's_moment_μB": 3.0, "guest's_Hirshfeld_moment_μB": 2.61, "highest_filled_level": {"over_the_film's_valence_edge_eV": 0.88, "share_on_the_guest": 0.74}, "film's_strain_energy_eV": 0.3, "atoms_within_3.6_Å_of_the_guest_xyz": "O -0.51 1.24 -1.28; O 0.81 0.33 1.67; O 1.35 -1.01 -0.93; O -1.71 -0.84 0.37; O 2.17 -1.99 1.32; W -3.26 -0.19 -0.12; W 1.66 -2.86 -0.31; W 1.95 -0.58 2.65; O 0.13 -3.48 -0.01; W -1.70 1.96 -2.37; O -3.08 1.34 -1.11"}, "highest_top": {"distance_from_the_lowest_site_Å": 3.6, "film's_bonds_changed_since_then": {"broken": {"W–O": 3}, "made": {"W–O": 2}}, "neighbours_Å": "O 1.84, O 1.84, O 1.93", "guest's_Bader_charge_e": 1.42, "cell's_moment_μB": 3.0, "guest's_Hirshfeld_moment_μB": 2.65, "highest_filled_level": {"over_the_film's_valence_edge_eV": 0.7, "share_on_the_guest": 0.73}, "film's_strain_energy_eV": 1.01}, "hops": [{"top_eV": 1.1, "neighbours_at_the_top_Å": "O 1.83, O 1.91, O 2.00, O 2.45", "next_site_eV": 0.72, "neighbours_there_Å": "O 1.85, O 1.98, O 1.99, O 2.00", "guest_moves_Å": 2.3, "film's_largest_move_Å": 1.2, "lesser_sites_passed": 1}, {"top_eV": 1.37, "neighbours_at_the_top_Å": "O 1.85, O 1.91, O 1.97", "next_site_eV": 0.92, "neighbours_there_Å": "O 1.92, O 1.94, O 2.04, O 2.05", "guest_moves_Å": 2.7, "film's_largest_move_Å": 1.2, "lesser_sites_passed": 2}, {"top_eV": 1.28, "neighbours_at_the_top_Å": "O 1.97, O 1.99, O 2.04, O 2.22, O 2.24", "next_site_eV": 0.67, "neighbours_there_Å": "O 1.92, O 1.97, O 1.97, O 2.02, O 2.19", "guest_moves_Å": 0.5, "film's_largest_move_Å": 2.5}, {"neighbours_at_the_top_Å": "O 1.84, O 1.84, O 1.93", "next_site_eV": 1.15, "neighbours_there_Å": "O 1.91, O 1.91, O 2.00, O 2.09", "guest_moves_Å": 3.2, "film's_largest_move_Å": 2.6, "lesser_sites_passed": 2}, {"top_eV": 1.43, "neighbours_at_the_top_Å": "O 1.93, O 2.08, O 2.10, O 2.23, O 2.34, O 2.39", "next_site_eV": 0.44, "neighbours_there_Å": "O 1.89, O 1.90, O 1.92", "guest_moves_Å": 4.4, "film's_largest_move_Å": 1.4, "lesser_sites_passed": 6}, {"top_eV": 1.31, "neighbours_at_the_top_Å": "O 1.81, O 1.84, O 2.46", "next_site_eV": 0.96, "neighbours_there_Å": "O 1.81, O 1.82, O 1.95", "guest_moves_Å": 1.8, "film's_largest_move_Å": 0.9}], "film's_bonds_changed_at_the_end": {"broken": {"W–O": 1}, "made": {"W–O": 2}}, "lasting_change_in_the_film_eV": 0.03}}, "cell 2": {"search": "7 paths that a learned potential proposed, 399 pulls and 13 bands met 272 sites and 54 converged saddles, in 23,838 force calls, of which the last 3,928 gained little or nothing. It had gone on from a lower site that was found after it first ended.", "r²SCAN": {"lowest_site": {"film's_bonds_changed": {"broken": {"W–O": 9}, "made": {"W–O": 7}}, "neighbours_Å": "O 1.89, O 1.92, O 1.92, O 2.02", "guest's_Bader_charge_e": 1.48, "cell's_moment_μB": 3.0, "guest's_Hirshfeld_moment_μB": 2.66, "highest_filled_level": {"over_the_film's_valence_edge_eV": 1.22, "share_on_the_guest": 0.78}, "film's_strain_energy_eV": 1.85, "atoms_within_3.6_Å_of_the_guest_xyz": "O -0.78 -0.03 1.72; O 1.08 1.53 0.42; O 0.27 -1.88 -0.31; O -1.39 0.26 -1.45; W -2.18 1.81 -1.55; O -2.41 2.33 0.14; O -0.63 2.88 -1.63; W -0.14 -3.40 0.47; O -0.92 2.57 2.15; W -1.14 0.84 3.23; W 1.35 2.99 1.40"}, "highest_top": {"distance_from_the_lowest_site_Å": 8.6, "film's_bonds_changed_since_then": {"broken": {"W–O": 1}, "made": {"W–O": 3}}, "neighbours_Å": "O 1.85, O 1.86, O 1.89", "guest's_Bader_charge_e": 1.4, "cell's_moment_μB": 3.0, "guest's_Hirshfeld_moment_μB": 2.59, "highest_filled_level": {"over_the_film's_valence_edge_eV": 0.53, "share_on_the_guest": 0.77}, "film's_strain_energy_eV": 1.68, "atoms_within_3.6_Å_of_the_guest_xyz": "O -1.08 -0.94 -1.18; O 0.28 -0.32 1.81; O 0.68 1.58 -0.79; O -1.78 2.03 0.01; O 2.75 -0.27 -0.70; W 2.65 1.42 -0.65; W -0.87 -0.59 -2.94; W -1.10 -0.58 2.86; O -1.29 1.28 -2.60; O -2.20 0.79 2.26; W -0.79 2.75 -1.56; O 0.79 -0.47 -3.19; O -2.32 -1.75 1.70; O 2.56 1.93 1.10"}, "hops": [{"top_eV": 1.25, "neighbours_at_the_top_Å": "O 1.89, O 1.94, O 1.94", "next_site_eV": 0.55, "neighbours_there_Å": "O 1.97, O 1.97, O 1.98, O 2.02", "guest_moves_Å": 2.8, "film's_largest_move_Å": 1.8, "lesser_sites_passed": 2}, {"top_eV": 1.03, "neighbours_at_the_top_Å": "O 1.93, O 1.94, O 1.96", "next_site_eV": 0.82, "neighbours_there_Å": "O 1.96, O 1.97, O 1.99, O 2.01", "guest_moves_Å": 1.3, "film's_largest_move_Å": 0.5}, {"top_eV": 1.96, "neighbours_at_the_top_Å": "O 1.86, O 1.99, O 2.00, O 2.07", "next_site_eV": 1.8, "neighbours_there_Å": "O 1.88, O 1.93, O 1.98, O 2.00", "guest_moves_Å": 4.9, "film's_largest_move_Å": 1.5, "lesser_sites_passed": 5}, {"top_eV": 2.02, "neighbours_at_the_top_Å": "O 1.85, O 1.86, O 1.89", "next_site_eV": 1.23, "neighbours_there_Å": "O 1.93, O 1.96, O 2.00, O 2.05", "guest_moves_Å": 2.8, "film's_largest_move_Å": 1.1, "lesser_sites_passed": 1}], "film's_bonds_changed_at_the_end": {"broken": {"W–O": 1}, "made": {"W–O": 3}}, "lasting_change_in_the_film_eV": -0.2}}}, "run_times": ["further relaxations at one charge, in r²SCAN at the searches' cutoff, in our DFT code, 2 runs (109 atoms): 356 to 365 s each on one H100.", "a stretch of the search for hops, in r²SCAN at the searches' cutoff, in our DFT code, 7 runs (109 atoms): 725 to 4,309 s each on one H100.", "relaxations of the film with the guest taken out, in r²SCAN at the searches' cutoff, in our DFT code, 4 runs (108 atoms): 282 to 657 s each on 4 vCPUs (AMD EPYC, AMD EPYC 9755, Intel Xeon).", "single points in r²SCAN, with the search for lower states, in our DFT code, 10 runs (108 to 109 atoms): 95 to 2,137 s each on 8 vCPUs (AMD EPYC, AMD EPYC 9755).", "single points in r²SCAN, then r²SCAN+rVV10, then PBEsol, with the search for lower states, in our DFT code, 6 runs (109 atoms): 292 to 1,222 s each on 8 vCPUs (AMD EPYC, AMD EPYC 9755).", "single points in HSE06, then DD-PBE0, with the search for lower states, in our DFT code, 6 runs (109 atoms): 41 to 77 s each on one H100.", "searches for saddles and their ends with a learned potential, and not DFT, 2 runs (109 atoms): 499 to 535 s each on one shared H100.", "saddles from proposed paths, in r²SCAN at the searches' cutoff, in our DFT code (109 atoms): 726 s on one H100."]}